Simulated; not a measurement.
{"formula": "BaLaMnNbO6", "space_group": "P1", "property": "relaxed structure and formation energy", "method": {"name": "r²SCAN+U (U = 1.7 eV on Mn)", "program": "dft", "known_error": "On oxides and halides with a U in our tests, it missed measured formation enthalpies by 0.03 eV per atom and volumes by 1% on average. Its competing phases and elements may have used any of our builds. Put on one zero, their energies agreed within 0.13 meV per atom in nine of ten, but about one magnetic run in fifty ended in another state."}, "notes": ["A learned potential took the relaxation's first steps, and DFT finished it. No distortion of lower symmetry was looked for, except any that an order of spins or orbitals brings, so the crystal may be unstable against one.", "The hull is built from a list of measured and predicted phases of these elements, in the same method. Most of those were relaxed by a learned potential and then loosely by DFT, which in a few left the potential's cell as it was.", "The energies of the metals with a U, and of O₂, F₂ and Cl₂, each have a shift that is fitted to measured formation enthalpies.", "A label such as O1 counts that element's sites, in the structure's order.", "Our list of phases has no other structure of this formula, so none was compared.", "Its gap is called direct or indirect in the zone of the magnetic cell, which is twice as large as the crystal's primitive cell and folds its bands.", "In our tests on oxides of divalent Mn or Ni, the gap in r²SCAN with a U was mostly too narrow, by up to 1.8 eV.", "r²SCAN+U can choose the wrong magnetic order, or give one to a crystal that really has none."], "caution": "Some of these results are doubtful; see the notes after them.", "structure": {"cell": {"a": 5.767, "b": 5.76, "c": 5.759, "alpha": 90.42, "beta": 119.45, "gamma": 119.49}, "sites": [["Ba", "1a", 0, 0, 0], ["La", "1a", 0.0035, 0.5163, 0.4869], ["Mn", "1a", 0.5026, 0.2529, 0.75], ["Nb", "1a", 0.5025, 0.7498, 0.2528], ["O", "1a", 0.0226, 0.5321, 0.0577], ["O", "1a", 0.4651, 0.5467, 0.5311], ["O", "1a", 0.4629, 0.9168, 0.95], ["O", "1a", 0.4957, 0.4598, 0.0626], ["O", "1a", 0.5923, 0.0866, 0.4827], ["O", "1a", 0.984, 0.9446, 0.4821]], "relaxed_in": "r²SCAN+U (U = 1.7 eV on Mn)", "before_relaxation": {"source": "a calculated one from the Alexandria database", "space_group": "P1", "cell": {"a": 5.828, "b": 5.832, "c": 5.834, "alpha": 90.46, "beta": 119.37, "gamma": 119.57}, "sites": [["Ba", "1a", 0, 0, 0], ["La", "1a", 0.0046, 0.5206, 0.4838], ["Mn", "1a", 0.5042, 0.2544, 0.7509], ["Nb", "1a", 0.5041, 0.7508, 0.254], ["O", "1a", 0.0225, 0.5349, 0.0636], ["O", "1a", 0.4621, 0.548, 0.534], ["O", "1a", 0.4617, 0.9136, 0.9482], ["O", "1a", 0.4974, 0.4579, 0.0671], ["O", "1a", 0.6041, 0.0948, 0.4862], ["O", "1a", 0.9879, 0.9406, 0.4834]]}}, "values": {"formation_energy_eV_per_atom": -3.17, "energy_above_hull_meV_per_atom": 21, "band_gap_eV": 2.5, "gap_is_direct": false, "least_direct_gap_eV": 2.55, "density_g_per_cm3": 6.31, "volume_Å3_per_atom": 13.69, "magnetic_order": "antiferromagnetic", "kind_of_order_is_decided_in_this_method": true, "net_moment_μB_per_formula_unit": 0.0, "dimensions_of_bonding": 3, "is_polar": true, "nearest_neighbours_Å": {"Nb–O": 1.96, "Mn–O": 2.15, "La–O": 2.43, "Ba–O": 2.61}, "neighbours": {"Ba": "12 O at 2.61 to 3.23 Å [distorted BaO₁₂ cuboctahedron]", "La": "12 O (6 at 2.43 to 2.58 and 6 at 3.23 to 3.38 Å) [distorted LaO₁₂ cuboctahedron]", "Mn": "6 O at 2.15 to 2.23 Å [MnO₆ octahedron, angles 80 to 96°]", "Nb": "6 O at 1.96 to 2.03 Å [NbO₆ octahedron, angles 81 to 97°]", "O1 and O6": "1 Nb at 2.00 Å, 1 Mn at 2.16 to 2.17 Å (Nb–O–Mn 164 to 165°), 2 La (1 at 2.52 to 2.53 and 1 at 3.23 to 3.24 Å) and 2 Ba at 2.78 to 3.01 Å", "O2": "1 Nb at 2.03 Å, 1 Mn at 2.15 Å (Nb–O–Mn 153°), 1 La at 2.46 Å and 2 Ba at 2.72 and 3.15 Å", "O3 and O5": "1 Nb at 1.97 to 2.02 Å, 1 Mn at 2.19 to 2.23 Å, 1 La at 2.43 to 2.53 Å and 2 Ba at 2.75 to 3.07 Å", "O4": "1 Nb at 1.96 Å, 1 Mn at 2.18 Å (Nb–O–Mn 157°), 1 La at 2.58 Å and 1 Ba at 2.61 Å"}, "shortest_distances_of_other_pairs_Å": {"La–Nb": 3.46, "La–Mn": 3.49, "Ba–Nb": 3.54, "Ba–Mn": 3.54, "Ba–La": 3.97}, "lowest_mixture_of_other_formulas": [{"formula": "Ba3MnNb2O9", "space_group": "P-3m1", "share_of_atoms": 0.5, "formation_energy_eV_per_atom": -3.163}, {"formula": "La3NbO7", "space_group": "Pnma", "share_of_atoms": 0.367, "formation_energy_eV_per_atom": -3.672, "structure_is_from": "the Materials Project"}, {"formula": "MnO", "space_group": "Fm-3m", "share_of_atoms": 0.133, "formation_energy_eV_per_atom": -1.97, "structure_is_from": "the Materials Project"}], "energy_above_that_mixture_meV_per_atom": 21}, "notes_on_the_results": {"notes": ["Through its 12 O, Ba shares faces with 6 La, 4 Mn and 4 Nb, and corners with 12 Ba. Through its 12 O, La shares faces with 6 Ba, 4 Mn and 4 Nb, and corners with 12 La. Through its 6 O, Mn shares faces with 4 Ba and 4 La, and corners with 6 Nb. Through its 6 O, Nb shares faces with 4 Ba and 4 La, and corners with 6 Mn.", "The formation energy is relative to bcc Ba, double hcp La, Mn's fitted energy, bcc Nb and O₂'s fitted energy.", "In rougher runs, whose k-points may differ, another magnetic order lies only 1.7 meV per Mn above the one that is given, and has a gap in r²SCAN+U that is about 0.4 eV narrower.", "Occupations of the d shells' natural orbitals, out of 1 for each spin, with U = 1.7 eV on Mn: Mn, majority 0.99 × 3, 0.98 × 2 and minority 0.10, 0.09, 0.03 × 3."]}, "run_times": {"relaxation_and_ground_state": ["The learned potential PET-OMat, first guess at the structure, which DFT may not use (10 atoms): 14 s on 4 vCPUs (Intel Xeon).", "r²SCAN+U single point, 2 runs (10 atoms, 4×4×4 k-mesh, spin-polarised): 20 s and 20 s (light settings) on 4 vCPUs (AMD EPYC).", "r²SCAN+U single point, 10 runs (spin-polarised): from 7 s (20 atoms, 32 k-points, light settings) to 52 s (20 atoms, 180 k-points) on 16 vCPUs (AMD EPYC), summing to 3.0 min.", "r²SCAN+U relaxation (10 atoms, 4×4×4 k-mesh, spin-polarised, 6 steps): 19 s on 16 vCPUs (AMD EPYC).", "r²SCAN+U single point with band energies, 2 runs (20 atoms, 180 k-points, spin-polarised): 49 s (bands at 78 k-points) and 99 s (bands at 145 k-points) on 16 vCPUs (AMD EPYC).", "Together these used 96 vCPU-minutes."]}}